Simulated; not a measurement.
{"material": "amorphous SiO₂/largely crystalline HfO₂ with an oxide layer of 75% Lu and 25% V", "family": "dipole layers between amorphous silica and largely crystalline hafnia", "design": {"dopant": "Lu", "codopant": "V", "share": 25}, "added_cations_1e14_per_cm2": {"Lu": 5.44, "V": 1.81}, "method": "Learned potentials made this structure. NEP89 quenched the two films, and PET-MAD relaxed them, and then, with every mass set to 25 u, melted the middle of the stack at 5000 K, held it at 3200 K for 4.5 ps, cooled it to 1400 K in 9 ps and then to 100 K, and relaxed it. r²SCAN at 500 eV (PAW, Γ point, dipole correction) then relaxed it for up to 12 steps, towards 0.12 eV/Å. Atoms tagged 0 stayed where the potentials put them, and those tagged 2 moved as one body. The undoped stacks' and crystalline oxides' values were calculated beforehand in the DFT code, with the same PAW files. A threshold shift is the vacuum step of a blank, which is the same stack with a layer of HfO₂, less this stack's.", "check_against_measurements": "This method missed its check: for six elements, differences between mean shifts were 0.32 V off, where 0.25 was allowed and predicting no change gives 0.44. That supports a large change's direction, and not its size. The other quantities are unchecked. No measured shift was compared for Lu. No measured shift was compared for V.", "limits": "There is no silicon channel, gate metal or fixed charge, and the layer was put at the interface by hand. The potentials have no explicit long-range electrostatics. PET-MAD's energies favour large dipoles more than r²SCAN's do, so it probably exaggerates differences between layers. The slab's free faces can set its gap. The melt's height is fixed by an assumed volume for each oxide, which the added thickness mostly repeats.", "note": "This is one small glass. Its step scatters from glass to glass by 0.6 to 1.2 V, depending on the layer, so only the mean of many is a prediction. A state's shares are as the DFT code divides it among the atoms, and another division would give other shares.", "zero_of_the_shifts": "The blank only adds HfO₂ to HfO₂, which should shift nothing, yet its vacuum step lies 0.26 ± 0.05 V from that of the stack with no layer, for an unknown cause. So the zero of these shifts is unsure by about that much, and those from the blank were mostly more negative than the measured ones. This layer's mean shift is negative from the blank and positive from the stack with no layer, so the calculation doesn't show which way it moves a threshold.", "threshold_shift_of_all_cells_V": {"mean": -0.107, "standard_error": 0.081, "cells": 127, "mean_from_the_stack_with_no_layer": 0.166}, "r2SCAN": {"vacuum_step_hafnia_less_silica_eV": -1.939, "slab_gap_eV": 2.93, "highest_filled_state_shares": {"O": 0.91, "Si": 0.03, "Hf": 0.0, "Lu": 0.06, "V": 0.0}, "lowest_empty_state_shares": {"O": 0.28, "Si": 0.01, "Hf": 0.02, "Lu": 0.02, "V": 0.67}, "threshold_shift_V": 0.38, "largest_force_left_eV_per_angstrom": 0.159, "dopants": {"Lu": {"effective_coordination_number": 5.31, "oxygen_bond_angstrom": 2.216, "share_of_its_oxygens_on_Si": 0.33, "share_of_its_oxygens_on_Hf": 0.56}, "V": {"effective_coordination_number": 3.82, "oxygen_bond_angstrom": 1.703, "share_of_its_oxygens_on_Si": 0.38, "share_of_its_oxygens_on_Hf": 0.25}}, "Si_O_Si_bridges": 41, "oxygens_on_one_Si": 14, "O_O_bonds": 0}, "structure_from_the_learned_potentials": {"cell_angstrom": [10.5, 10.5, 29.0], "elements": "O O Si O O O O Si Si O O Si O O O Si O O Si Si Si O O Si O O O Si O O Si Si O O O O O Si Si O O O Si Si O O Si O O Si O O O O O O O O O Si O Si Si O O O O Si Si O O Si O Hf O Hf O Hf Hf O O Hf Hf O O O O Hf O O O O O O O Hf O Hf O Hf O Hf O O Hf O O Hf O O O Hf O Hf O O O O O Hf O O O Hf O O O O Hf Hf O Hf Hf Hf O O O Hf O O O O O Hf Lu O O O O O O O O O O O O Lu V O Lu Lu O Lu Lu V", "tags": "0111010001010011100100100000110011000100101011101110101000011010111101111122111211212222112221121111121221112222222211111211121212211212222112221111111111111111111111", "positions_angstrom": [[2.293, 9.936, 7.034], [7.352, 0.276, 10.14], [7.293, 7.054, 12.0], [3.03, 4.97, 10.945], [10.026, 10.475, 7.24], [9.647, 4.617, 11.233], [7.614, 9.796, 5.931], [3.198, 8.731, 6.44], [0.568, 2.601, 8.508], [3.835, 2.514, 11.128], [9.346, 1.275, 5.143], [3.671, 0.92, 11.254], [1.461, 1.271, 8.515], [9.196, 4.045, 5.274], [4.617, 3.986, 13.081], [6.475, 5.522, 9.574], [8.807, 6.86, 17.806], [6.15, 9.936, 8.086], [1.002, 10.329, 7.934], [8.776, 3.63, 10.293], [3.392, 6.002, 7.316], [3.493, 7.612, 7.593], [1.315, 2.001, 17.632], [0.441, 7.893, 5.64], [5.853, 1.203, 6.125], [0.282, 7.858, 7.281], [1.754, 5.787, 7.383], [6.083, 5.442, 6.582], [8.876, 7.678, 14.911], [4.666, 0.274, 10.141], [0.398, 6.431, 8.092], [9.341, 2.633, 6.063], [7.778, 4.558, 9.424], [5.489, 4.571, 10.485], [2.081, 8.043, 5.368], [0.166, 2.857, 6.966], [4.703, 9.292, 5.958], [2.378, 4.957, 9.459], [6.062, 10.117, 6.47], [10.09, 9.16, 5.059], [4.467, 6.445, 15.358], [6.029, 2.026, 8.586], [3.079, 7.194, 15.202], [9.2, 10.286, 5.834], [0.828, 9.483, 9.311], [1.6, 3.62, 9.161], [0.675, 10.053, 10.821], [9.614, 5.577, 7.496], [9.862, 0.511, 10.994], [4.303, 4.046, 11.47], [9.713, 2.739, 9.338], [6.267, 6.156, 8.025], [8.946, 7.21, 11.798], [4.55, 5.86, 6.115], [2.087, 0.463, 11.222], [10.116, 6.56, 5.128], [7.469, 5.895, 5.809], [5.995, 3.833, 6.586], [8.076, 2.392, 7.043], [6.031, 0.53, 9.274], [7.573, 5.55, 12.754], [9.087, 5.544, 5.919], [8.305, 0.918, 11.296], [3.85, 4.76, 8.286], [0.752, 8.936, 11.924], [4.955, 4.877, 18.073], [6.68, 6.835, 10.501], [9.256, 9.238, 15.158], [6.465, 2.39, 7.068], [8.064, 2.533, 11.225], [1.095, 6.149, 9.559], [9.204, 5.687, 12.36], [7.28, 1.479, 18.18], [8.235, 0.521, 19.757], [4.668, 0.55, 21.932], [8.159, 1.812, 23.511], [2.213, 0.696, 15.124], [1.051, 5.767, 19.834], [0.658, 0.503, 16.33], [6.406, 2.963, 23.94], [1.879, 6.029, 15.309], [7.335, 1.326, 16.146], [9.906, 4.398, 22.408], [9.821, 1.838, 19.39], [4.667, 5.8, 21.926], [9.912, 0.522, 23.885], [1.156, 0.556, 21.927], [4.662, 7.06, 23.508], [3.875, 3.404, 16.049], [6.651, 6.979, 19.745], [9.915, 8.213, 23.938], [8.163, 8.528, 22.125], [4.664, 8.527, 22.119], [9.942, 9.24, 16.664], [9.802, 7.086, 20.09], [4.66, 1.812, 23.511], [6.31, 10.236, 20.258], [4.878, 5.85, 19.812], [4.236, 7.548, 19.056], [6.441, 3.495, 18.222], [6.705, 3.203, 16.245], [1.157, 1.813, 23.51], [1.762, 3.495, 14.085], [1.156, 3.28, 22.118], [1.159, 7.063, 23.504], [2.722, 2.0, 19.89], [1.128, 4.516, 18.277], [10.107, 3.271, 17.747], [6.416, 0.522, 23.882], [4.659, 3.274, 22.116], [2.909, 5.77, 23.87], [9.912, 9.65, 22.411], [8.155, 5.806, 21.927], [2.908, 4.393, 22.406], [8.157, 3.279, 22.12], [1.151, 5.803, 21.925], [6.497, 4.463, 20.229], [2.934, 8.046, 13.868], [8.18, 9.439, 18.604], [10.018, 8.495, 18.639], [2.8, 9.906, 20.248], [2.91, 8.21, 23.936], [2.975, 4.96, 20.172], [4.412, 0.754, 19.843], [9.948, 4.57, 20.337], [6.41, 5.77, 23.884], [10.005, 9.891, 20.264], [6.41, 8.212, 23.941], [2.88, 8.766, 18.293], [6.415, 9.646, 22.414], [8.168, 0.555, 21.929], [1.119, 0.882, 19.759], [8.299, 5.77, 19.744], [6.408, 4.397, 22.41], [8.358, 4.232, 18.32], [9.907, 2.964, 23.938], [2.91, 0.521, 23.878], [8.161, 7.06, 23.512], [2.908, 2.962, 23.936], [5.632, 1.024, 15.093], [1.372, 7.454, 18.772], [1.162, 8.53, 22.114], [9.906, 5.772, 23.88], [2.913, 9.646, 22.411], [3.086, 3.437, 18.072], [10.383, 4.178, 15.95], [9.458, 1.667, 16.398], [7.715, 0.474, 12.698], [6.479, 8.106, 12.842], [7.28, 5.582, 15.748], [4.095, 0.426, 12.775], [10.271, 5.491, 13.543], [7.862, 10.072, 15.178], [1.151, 10.036, 18.186], [2.805, 8.244, 16.436], [4.918, 2.362, 18.817], [10.48, 10.024, 14.457], [1.948, 9.728, 13.394], [0.878, 4.75, 14.688], [4.48, 10.083, 18.21], [3.682, 2.083, 14.463], [6.154, 10.039, 13.56], [6.628, 7.997, 16.609], [6.148, 8.683, 18.583], [5.368, 4.688, 15.041], [7.908, 6.99, 16.255]]}, "structure_after_r2SCAN": {"cell_angstrom": [10.5, 10.5, 29.0], "elements": "O O Si O O O O Si Si O O Si O O O Si O O Si Si Si O O Si O O O Si O O Si Si O O O O O Si Si O O O Si Si O O Si O O Si O O O O O O O O O Si O Si Si O O O O Si Si O O Si O Hf O Hf O Hf Hf O O Hf Hf O O O O Hf O O O O O O O Hf O Hf O Hf O Hf O O Hf O O Hf O O O Hf O Hf O O O O O Hf O O O Hf O O O O Hf Hf O Hf Hf Hf O O O Hf O O O O O Hf Lu O O O O O O O O O O O O Lu V O Lu Lu O Lu Lu V", "tags": "0111010001010011100100100000110011000100101011101110101000011010111101111122111211212222112221121111121221112222222211111211121212211212222112221111111111111111111111", "positions_angstrom": [[2.293, 9.936, 7.034], [7.569, 0.336, 9.963], [7.49, 7.156, 11.914], [3.064, 5.06, 10.91], [10.026, 10.475, 7.24], [9.749, 4.564, 11.238], [7.614, 9.796, 5.931], [3.198, 8.731, 6.44], [0.568, 2.601, 8.508], [3.921, 2.656, 10.916], [9.346, 1.275, 5.143], [3.822, 1.083, 11.169], [1.461, 1.271, 8.515], [9.196, 4.045, 5.274], [4.837, 4.109, 12.91], [6.586, 5.585, 9.545], [9.199, 7.455, 17.572], [6.15, 9.936, 8.086], [1.002, 10.329, 7.934], [8.825, 3.593, 10.326], [3.392, 6.002, 7.316], [3.493, 7.612, 7.593], [1.769, 2.546, 17.406], [0.441, 7.893, 5.64], [5.853, 1.203, 6.125], [0.282, 7.858, 7.281], [1.754, 5.787, 7.383], [6.083, 5.442, 6.582], [9.31, 8.173, 14.69], [4.833, 0.298, 10.185], [0.398, 6.431, 8.092], [9.341, 2.633, 6.063], [7.858, 4.568, 9.468], [5.542, 4.686, 10.382], [2.081, 8.043, 5.368], [0.166, 2.857, 6.966], [4.703, 9.292, 5.958], [2.371, 4.976, 9.442], [6.062, 10.117, 6.47], [10.09, 9.16, 5.059], [4.999, 6.73, 15.127], [6.029, 2.026, 8.586], [3.729, 7.649, 14.97], [9.2, 10.286, 5.834], [0.881, 9.503, 9.345], [1.58, 3.636, 9.176], [0.83, 10.061, 10.873], [9.614, 5.577, 7.496], [9.964, 0.441, 11.112], [4.378, 4.158, 11.343], [9.715, 2.68, 9.348], [6.267, 6.156, 8.025], [9.12, 7.241, 11.588], [4.55, 5.86, 6.115], [2.249, 0.567, 11.174], [10.116, 6.56, 5.128], [7.469, 5.895, 5.809], [5.995, 3.833, 6.586], [8.076, 2.392, 7.043], [6.149, 0.541, 9.256], [7.779, 5.667, 12.752], [9.087, 5.544, 5.919], [8.378, 0.863, 11.274], [3.85, 4.76, 8.286], [1.12, 9.0, 12.008], [5.408, 5.458, 17.856], [6.8, 6.902, 10.464], [9.712, 9.733, 14.939], [6.465, 2.39, 7.068], [8.161, 2.499, 11.307], [1.081, 6.159, 9.559], [9.406, 5.77, 12.243], [7.74, 2.065, 17.973], [8.721, 1.106, 19.518], [5.159, 1.151, 21.696], [8.651, 2.413, 23.275], [2.65, 1.063, 15.019], [1.54, 6.333, 19.597], [1.054, 1.045, 16.134], [6.897, 3.564, 23.704], [2.377, 6.701, 14.724], [7.736, 1.766, 15.951], [10.397, 4.999, 22.173], [10.304, 2.407, 19.179], [5.158, 6.401, 21.69], [10.404, 1.122, 23.649], [1.647, 1.156, 21.692], [5.153, 7.66, 23.272], [4.437, 3.857, 15.863], [7.134, 7.556, 19.506], [10.406, 8.814, 23.702], [8.654, 9.129, 21.889], [5.155, 9.128, 21.884], [10.484, 9.697, 16.412], [10.267, 7.642, 19.836], [5.151, 2.413, 23.275], [6.803, 10.794, 20.024], [5.358, 6.427, 19.581], [4.717, 8.159, 18.907], [6.898, 4.086, 17.898], [7.188, 3.67, 15.927], [1.648, 2.414, 23.274], [2.176, 3.963, 13.977], [1.648, 3.88, 21.882], [1.65, 7.664, 23.269], [3.214, 2.557, 19.634], [1.618, 5.06, 18.077], [10.577, 3.826, 17.533], [6.907, 1.123, 23.647], [5.15, 3.875, 21.88], [3.4, 6.371, 23.634], [10.403, 10.251, 22.176], [8.646, 6.406, 21.692], [3.399, 4.994, 22.17], [8.648, 3.879, 21.884], [1.642, 6.404, 21.689], [6.986, 5.043, 19.988], [3.951, 8.769, 13.814], [8.676, 10.059, 18.315], [10.493, 9.053, 18.42], [3.288, 10.489, 20.015], [3.401, 8.811, 23.7], [3.46, 5.538, 19.966], [4.91, 1.324, 19.596], [10.424, 5.144, 20.102], [6.901, 6.371, 23.648], [10.483, 10.458, 20.032], [6.901, 8.813, 23.706], [3.367, 9.32, 18.057], [6.906, 10.246, 22.178], [8.659, 1.156, 21.693], [1.611, 1.445, 19.517], [8.76, 6.322, 19.5], [6.899, 4.998, 22.174], [8.818, 4.792, 18.07], [10.398, 3.565, 23.702], [3.401, 1.122, 23.642], [8.652, 7.661, 23.276], [3.4, 3.563, 23.7], [5.986, 1.332, 15.032], [1.856, 8.033, 18.571], [1.653, 9.131, 21.878], [10.397, 6.372, 23.644], [3.404, 10.247, 22.175], [3.578, 3.997, 17.837], [10.935, 4.853, 15.802], [9.888, 2.252, 16.209], [7.626, 0.324, 12.55], [6.743, 8.167, 12.841], [7.715, 6.088, 15.642], [4.277, 0.766, 12.716], [10.576, 5.772, 13.326], [8.342, 10.562, 15.063], [1.623, 10.579, 17.958], [3.4, 8.569, 16.28], [5.425, 2.957, 18.627], [10.872, 10.594, 14.222], [2.362, 10.064, 13.32], [1.344, 5.29, 14.44], [4.961, 10.657, 17.962], [4.14, 2.439, 14.388], [6.122, 10.02, 13.672], [6.993, 8.573, 16.312], [6.64, 9.252, 18.338], [5.978, 5.052, 14.619], [8.307, 7.544, 16.033]]}, "run_times": ["melt and quench of 2 cells with the learned potential PET-MAD, 64 runs (166 atoms): 2,154 to 5,784 s each on 4 vCPUs (AMD EPYC, Intel Xeon).", "r²SCAN relaxation, 128 runs (166 atoms): 105 to 1,331 s each on 16 vCPUs (AMD EPYC, Intel Xeon).", "HSE06 single point, 4 runs (166 atoms): 448 to 877 s each on 16 vCPUs (AMD EPYC, Intel Xeon)."]}